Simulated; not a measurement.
{"material": "amorphous Sb₃₃Ag₁₁S₃₉Te₁₇", "nominal_atomic_percent": {"Ag": 11.0, "S": 39.0, "Sb": 33.0, "Te": 17.0}, "how_its_cells_were_made": "The learned potential PET-MAD-S 1.6 cooled 6 melts of about 100 atoms (starting temperature 1300 to 1600 K) at 14 to 17 K/ps, under 1 GPa and with its pressure corrected to DFT's, to 45% of their starting temperature, and then to 300 K in a few ps. VASP, in r²SCAN+rVV10 without spin, then relaxed each glass's atoms and volume at 0 K. The melts were cooled under a load, which was chosen to bring six trial glasses near their measured densities. So fast a quench leaves more disorder than a real glass has, and the composition may really crystallise or unmix.", "cell": "Number 2 of 6. One cell's values scatter about the glass's.", "atoms_in_the_cell": {"Ag": 11, "S": 39, "Sb": 33, "Te": 17}, "structure": {"method": "A learned potential's quench, last relaxed in r²SCAN+rVV10 by our DFT code.", "cubic_cell_side_angstrom": 14.192, "positions_angstrom": {"Ag": [[6.69, 8.91, 7.14], [4.0, 6.35, 9.2], [1.97, 11.31, 11.44], [7.86, 3.85, 7.9], [5.86, 12.14, 4.43], [8.24, 7.73, 2.8], [6.32, 6.16, 7.44], [9.27, 1.55, 11.7], [13.17, 3.74, 12.87], [6.93, 13.81, 8.7], [10.71, 6.81, 4.24]], "S": [[5.98, 7.88, 9.44], [13.65, 3.53, 10.09], [13.14, 13.8, 4.09], [9.81, 11.54, 9.65], [5.01, 12.35, 12.9], [7.11, 1.24, 13.82], [6.65, 0.09, 3.2], [1.71, 6.13, 8.06], [8.9, 6.13, 8.29], [12.81, 2.95, 3.1], [10.85, 5.44, 1.92], [1.98, 0.72, 6.27], [2.06, 1.07, 2.49], [12.46, 11.29, 1.33], [2.72, 2.52, 9.78], [2.17, 8.63, 5.48], [9.67, 4.78, 5.33], [13.3, 0.9, 0.39], [1.08, 4.38, 13.91], [12.56, 4.52, 6.8], [13.18, 1.11, 7.37], [13.35, 6.74, 4.25], [3.5, 5.47, 11.55], [11.84, 0.54, 11.23], [9.32, 8.47, 11.37], [7.84, 6.33, 0.53], [10.43, 12.01, 6.44], [1.93, 12.07, 4.18], [13.32, 10.07, 5.46], [11.49, 8.61, 8.19], [13.48, 7.58, 0.42], [10.34, 8.69, 1.65], [4.66, 4.38, 0.4], [10.21, 11.62, 12.91], [9.82, 9.02, 5.0], [3.96, 13.34, 9.3], [10.27, 0.17, 2.39], [7.78, 13.8, 11.02], [7.55, 10.0, 0.03]], "Sb": [[0.32, 3.27, 7.76], [13.13, 9.85, 13.69], [5.68, 0.39, 11.98], [11.33, 2.47, 6.19], [0.58, 8.41, 8.35], [1.76, 7.4, 13.68], [13.34, 5.25, 2.16], [0.62, 13.24, 2.33], [13.15, 13.35, 12.76], [5.77, 5.71, 12.74], [2.94, 6.35, 5.88], [9.82, 11.02, 1.09], [0.41, 8.81, 3.66], [8.65, 1.23, 3.9], [0.38, 13.01, 5.92], [5.67, 2.07, 1.48], [6.53, 12.2, 0.59], [11.51, 4.65, 9.62], [4.81, 3.49, 8.62], [9.55, 9.87, 7.39], [3.48, 0.39, 4.38], [11.3, 10.91, 4.38], [11.55, 13.41, 9.13], [7.3, 4.61, 5.0], [3.39, 11.67, 7.59], [10.16, 6.79, 14.1], [1.78, 0.27, 9.55], [8.22, 10.82, 11.68], [7.89, 6.63, 10.43], [5.28, 8.42, 1.56], [11.32, 2.12, 1.3], [3.0, 3.41, 12.84], [11.74, 9.59, 10.43]], "Te": [[4.11, 3.24, 4.54], [10.0, 2.32, 8.73], [6.14, 11.6, 7.05], [1.68, 10.31, 13.99], [4.54, 11.09, 2.28], [1.52, 4.28, 4.45], [6.58, 3.31, 10.72], [2.97, 9.58, 9.5], [1.71, 14.07, 12.35], [10.53, 3.97, 12.3], [13.77, 7.44, 10.79], [13.77, 11.63, 9.62], [6.31, 1.68, 7.02], [8.01, 3.52, 2.21], [6.37, 7.33, 4.78], [4.73, 8.49, 13.01], [2.86, 7.06, 2.12]]}}, "density": {"method": "The volume that VASP's r²SCAN+rVV10 gave after the learned potential's quench.", "known_error": "It was about 4% under the measured density in 32 chalcogenide glasses and films.", "g_per_cm3": 5.01}, "thermal_conductivity": {"method": "Calculated by the harmonic theory of Allen and Feldman, in r²SCAN+rVV10 without spin, by our plane-wave PAW DFT code. That relaxed the cell's atoms again at its volume, to 0.003 eV/Å, and found its force constants by perturbation theory, at 420 eV and Γ. They were interpolated to 4×4×4 wavevectors, with the long-ranged forces of the Born charges. A mode's diffusivity sums its couplings to the others by the heat flux, and we gave that sum's delta function a Gaussian's standard deviation of 0.38 meV, which is four spacings of the lower half of the modes. The modes have Bose–Einstein statistics, and the structure is frozen at every temperature. Anharmonicity, the long free paths of sound waves, any electrons' heat and a film's interfaces are left out.", "known_error": "It usually reads low, and it failed its check on changes. For about 35 chalcogenide glasses and films at room temperature, it gave a median of about 0.75 of the measured value, and 0.6 to 1.15 for eight in ten. Most bulk selenides read about 0.7, as did Ge₂Sb₂Te₅, the best-measured film, while one laboratory's films and two Te-rich glasses mostly read high. It followed the changes among bulk Ge–Ga–Se glasses, but among like tellurides it did worse than assuming none. Other temperatures are unchecked, and many such glasses soften or crystallise below 600 K.", "at_300_k_w_per_m_k": 0.178, "along_x_y_and_z_at_300_k_w_per_m_k": [0.183, 0.176, 0.175], "by_temperature_w_per_m_k": {"100 K": 0.154, "150 K": 0.167, "200 K": 0.173, "250 K": 0.176, "300 K": 0.178, "400 K": 0.18, "500 K": 0.181, "600 K": 0.181}}, "run_times": ["r²SCAN+rVV10 relaxation, perturbation theory with a field and Allen–Feldman sums in our DFT code (100 atoms): 2,794 s on 16 vCPUs (AMD EPYC)."]}